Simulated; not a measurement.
{"material": "amorphous SiO₂/largely crystalline HfO₂ with an oxide layer of Lu", "family": "dipole layers between amorphous silica and largely crystalline hafnia", "design": {"dopant": "Lu", "codopant": null, "share": 50}, "added_cations_1e14_per_cm2": {"Lu": 7.26}, "method": "Learned potentials made this structure. NEP89 quenched the two films, and PET-MAD relaxed them, and then, with every mass set to 25 u, melted the middle of the stack at 5000 K, held it at 3200 K for 4.5 ps, cooled it to 1400 K in 9 ps and then to 100 K, and relaxed it. r²SCAN at 500 eV (PAW, Γ point, dipole correction) then relaxed it for up to 12 steps, towards 0.12 eV/Å. Atoms tagged 0 stayed where the potentials put them, and those tagged 2 moved as one body. The undoped stacks' and crystalline oxides' values were calculated beforehand in the DFT code, with the same PAW files. A threshold shift is the vacuum step of a blank, which is the same stack with a layer of HfO₂, less this stack's.", "check_against_measurements": "This method missed its check: for six elements, differences between mean shifts were 0.32 V off, where 0.25 was allowed and predicting no change gives 0.44. That supports a large change's direction, and not its size. The other quantities are unchecked. No measured shift was compared for Lu.", "limits": "There is no silicon channel, gate metal or fixed charge, and the layer was put at the interface by hand. The potentials have no explicit long-range electrostatics. PET-MAD's energies favour large dipoles more than r²SCAN's do, so it probably exaggerates differences between layers. The slab's free faces can set its gap. The melt's height is fixed by an assumed volume for each oxide, which the added thickness mostly repeats.", "note": "This is one small glass. Its step scatters from glass to glass by 0.6 to 1.2 V, depending on the layer, so only the mean of many is a prediction. A state's shares are as the DFT code divides it among the atoms, and another division would give other shares.", "zero_of_the_shifts": "The blank only adds HfO₂ to HfO₂, which should shift nothing, yet its vacuum step lies 0.26 ± 0.05 V from that of the stack with no layer, for an unknown cause. So the zero of these shifts is unsure by about that much, and those from the blank were mostly more negative than the measured ones. This layer's mean shift is negative from the blank and positive from the stack with no layer, so the calculation doesn't show which way it moves a threshold.", "threshold_shift_of_all_cells_V": {"mean": -0.252, "standard_error": 0.076, "cells": 128, "mean_from_the_stack_with_no_layer": 0.013}, "r2SCAN": {"vacuum_step_hafnia_less_silica_eV": -1.208, "slab_gap_eV": 4.246, "highest_filled_state_shares": {"O": 0.9, "Si": 0.01, "Hf": 0.02, "Lu": 0.08}, "lowest_empty_state_shares": {"O": 0.4, "Si": 0.0, "Hf": 0.59, "Lu": 0.01}, "threshold_shift_V": -0.341, "largest_force_left_eV_per_angstrom": 1.504, "dopants": {"Lu": {"effective_coordination_number": 5.32, "oxygen_bond_angstrom": 2.221, "share_of_its_oxygens_on_Si": 0.44, "share_of_its_oxygens_on_Hf": 0.62}}, "Si_O_Si_bridges": 41, "oxygens_on_one_Si": 14, "O_O_bonds": 0}, "structure_from_the_learned_potentials": {"cell_angstrom": [10.5, 10.5, 29.0], "elements": "O O Si O O O O O O O Si O O O Si Si O O Si Si O O Si Si O O Si O Si Si O Si Si Si Si Si O Si Si O Si O Si O O O O O Si O O O O O O Si O O O O O O O Si O O Si O O O O O Hf O O Hf O O O O O Hf Hf Hf O Hf O O O O Hf O O O Hf O O Hf Hf O O O O O O O Hf O O O Hf Hf Hf O O O O O O O O Hf O O O Hf Hf Hf O Hf O Hf O O Hf O O O O Hf Hf Hf O O O O O Lu Lu Lu O O O Lu Lu O O O O Lu O Lu O Lu", "tags": "01011101001011010000100101111100011100000000010100001111011111011111100021121221221111222221221111221121121221112112212122112112122221121122122111111111111111111111", "positions_angstrom": [[8.918, 8.432, 8.307], [3.303, 2.099, 11.463], [9.775, 1.052, 7.073], [3.63, 10.268, 12.391], [0.984, 10.28, 10.424], [5.602, 0.789, 10.984], [4.837, 8.443, 7.905], [1.188, 8.758, 12.553], [6.283, 1.078, 8.521], [0.777, 1.049, 6.486], [6.252, 7.785, 15.449], [5.702, 6.305, 5.477], [9.145, 2.369, 13.469], [4.832, 6.58, 9.905], [7.134, 6.383, 6.349], [10.212, 1.561, 12.589], [3.78, 4.45, 5.222], [2.109, 9.531, 5.361], [1.842, 8.138, 6.202], [5.511, 2.351, 7.875], [6.597, 8.39, 14.028], [2.535, 3.349, 7.175], [4.111, 5.93, 5.872], [7.903, 3.868, 10.335], [6.579, 3.515, 7.652], [1.515, 8.429, 15.179], [0.559, 1.225, 9.82], [4.247, 4.672, 11.718], [0.65, 7.955, 13.863], [8.365, 8.572, 9.842], [4.159, 5.885, 7.496], [8.142, 3.76, 7.374], [2.794, 3.078, 8.744], [1.621, 5.109, 13.936], [2.949, 3.736, 11.405], [0.158, 9.468, 11.547], [8.94, 2.442, 6.774], [2.239, 0.499, 6.059], [9.228, 8.556, 6.716], [8.087, 7.658, 5.947], [5.133, 6.892, 8.34], [8.111, 5.044, 6.349], [3.501, 2.99, 5.911], [4.367, 2.756, 8.944], [4.866, 2.257, 6.401], [7.706, 2.239, 10.472], [2.849, 6.98, 5.554], [7.379, 7.557, 10.557], [3.508, 9.333, 8.234], [3.264, 0.193, 7.34], [6.653, 6.576, 7.891], [2.259, 8.384, 7.771], [9.184, 0.673, 16.346], [9.659, 8.386, 10.892], [0.117, 2.141, 11.102], [4.029, 0.45, 11.029], [0.204, 7.961, 6.259], [2.443, 4.15, 9.915], [7.814, 10.103, 10.031], [1.932, 4.169, 12.606], [6.033, 6.153, 12.422], [2.873, 5.79, 14.705], [8.663, 4.085, 8.885], [6.893, 0.912, 10.023], [3.653, 10.018, 9.726], [8.553, 4.481, 11.678], [5.488, 5.584, 11.015], [1.844, 1.83, 9.098], [0.871, 4.322, 15.142], [9.102, 10.183, 6.464], [2.8, 1.732, 5.128], [9.939, 0.973, 8.693], [10.288, 7.937, 23.445], [5.097, 7.9, 19.281], [10.186, 4.78, 17.806], [6.788, 2.689, 23.447], [4.918, 5.245, 20.043], [1.541, 3.982, 23.819], [3.288, 1.214, 22.058], [3.384, 4.494, 17.645], [10.287, 9.188, 21.861], [3.288, 2.688, 23.445], [3.339, 2.659, 16.463], [10.218, 8.739, 19.834], [6.71, 10.479, 18.395], [6.821, 8.991, 19.755], [8.538, 1.543, 23.872], [3.288, 6.465, 22.06], [6.789, 6.464, 22.059], [8.537, 9.232, 23.819], [8.539, 5.352, 22.347], [10.49, 9.799, 18.124], [10.289, 6.466, 22.056], [1.537, 1.541, 23.87], [10.099, 3.969, 19.594], [8.193, 5.967, 14.404], [5.055, 1.944, 16.98], [8.504, 5.686, 16.516], [3.288, 7.938, 23.446], [5.038, 1.542, 23.871], [3.168, 10.012, 18.126], [9.602, 8.392, 14.077], [10.288, 1.215, 22.059], [8.57, 5.152, 20.291], [5.373, 2.753, 19.714], [5.039, 6.792, 23.871], [3.176, 8.729, 19.763], [6.787, 9.187, 21.863], [10.287, 3.939, 21.865], [3.178, 0.443, 15.58], [4.988, 1.091, 18.737], [8.061, 4.092, 13.659], [6.79, 7.937, 23.446], [10.098, 6.966, 16.571], [8.458, 7.902, 19.39], [5.034, 3.982, 23.82], [8.535, 3.984, 23.821], [5.038, 8.579, 16.223], [6.788, 1.215, 22.06], [3.652, 3.111, 14.607], [8.541, 6.791, 23.872], [5.038, 0.101, 22.346], [8.612, 10.314, 20.247], [1.43, 2.005, 16.791], [3.288, 3.938, 21.861], [3.406, 3.901, 19.704], [6.846, 4.259, 19.631], [1.537, 0.102, 22.344], [4.914, 10.246, 20.291], [5.038, 5.352, 22.347], [5.038, 9.232, 23.82], [8.537, 0.103, 22.346], [6.788, 3.937, 21.863], [2.902, 7.357, 17.513], [1.405, 0.848, 18.492], [1.536, 9.232, 23.817], [0.033, 2.018, 19.234], [7.567, 7.792, 16.447], [3.288, 9.186, 21.862], [10.288, 2.688, 23.447], [3.146, 9.07, 16.266], [1.537, 5.352, 22.347], [1.537, 6.792, 23.872], [8.618, 3.83, 15.703], [6.282, 3.566, 13.777], [6.914, 5.358, 17.933], [0.684, 6.372, 13.479], [1.395, 5.848, 16.83], [4.875, 6.361, 17.731], [8.638, 1.005, 18.395], [1.558, 4.654, 20.058], [8.182, 2.949, 19.017], [5.631, 6.247, 15.602], [2.986, 1.256, 13.664], [10.197, 2.379, 15.492], [1.614, 10.294, 20.246], [6.425, 4.545, 10.232], [3.046, 2.048, 18.921], [1.461, 7.726, 19.846], [4.824, 5.006, 13.991], [0.92, 1.509, 13.677], [9.366, 8.977, 16.126], [9.707, 0.048, 12.314], [7.863, 7.399, 12.719]]}, "structure_after_r2SCAN": {"cell_angstrom": [10.5, 10.5, 29.0], "elements": "O O Si O O O O O O O Si O O O Si Si O O Si Si O O Si Si O O Si O Si Si O Si Si Si Si Si O Si Si O Si O Si O O O O O Si O O O O O O Si O O O O O O O Si O O Si O O O O O Hf O O Hf O O O O O Hf Hf Hf O Hf O O O O Hf O O O Hf O O Hf Hf O O O O O O O Hf O O O Hf Hf Hf O O O O O O O O Hf O O O Hf Hf Hf O Hf O Hf O O Hf O O O O Hf Hf Hf O O O O O Lu Lu Lu O O O Lu Lu O O O O Lu O Lu O Lu", "tags": "01011101001011010000100101111100011100000000010100001111011111011111100021121221221111222221221111221121121221112112212122112112122221121122122111111111111111111111", "positions_angstrom": [[8.918, 8.432, 8.307], [3.418, 1.904, 11.379], [9.775, 1.052, 7.073], [3.76, 10.059, 12.329], [1.026, 10.071, 10.202], [5.718, 0.674, 10.992], [4.837, 8.443, 7.905], [1.396, 8.388, 12.212], [6.283, 1.078, 8.521], [0.777, 1.049, 6.486], [6.472, 7.456, 15.364], [5.702, 6.305, 5.477], [9.184, 2.019, 13.341], [4.818, 6.539, 9.9], [7.134, 6.383, 6.349], [10.316, 1.248, 12.525], [3.78, 4.45, 5.222], [2.109, 9.531, 5.361], [1.842, 8.138, 6.202], [5.511, 2.351, 7.875], [7.331, 8.076, 14.118], [2.535, 3.349, 7.175], [4.111, 5.93, 5.872], [7.911, 3.85, 10.328], [6.579, 3.515, 7.652], [1.752, 8.034, 14.839], [0.638, 1.084, 9.751], [4.273, 4.529, 11.668], [0.92, 7.559, 13.533], [8.37, 8.517, 9.828], [4.159, 5.885, 7.496], [8.142, 3.76, 7.374], [2.794, 3.078, 8.744], [1.707, 4.738, 13.926], [3.025, 3.523, 11.383], [0.302, 9.183, 11.345], [8.94, 2.442, 6.774], [2.239, 0.499, 6.059], [9.228, 8.556, 6.716], [8.087, 7.658, 5.947], [5.133, 6.892, 8.34], [8.111, 5.044, 6.349], [3.501, 2.99, 5.911], [4.367, 2.756, 8.944], [4.866, 2.257, 6.401], [7.751, 2.219, 10.46], [2.849, 6.98, 5.554], [7.368, 7.505, 10.521], [3.508, 9.333, 8.234], [3.264, 0.193, 7.34], [6.653, 6.576, 7.891], [2.259, 8.384, 7.771], [9.304, 0.138, 16.073], [9.71, 8.158, 10.758], [0.237, 1.912, 11.097], [4.157, 0.324, 11.012], [0.204, 7.961, 6.259], [2.408, 4.057, 9.974], [7.904, 10.077, 10.019], [2.084, 3.713, 12.681], [6.019, 6.052, 12.416], [2.933, 5.394, 14.746], [8.663, 4.085, 8.885], [6.965, 0.876, 9.998], [3.7, 9.979, 9.706], [8.543, 4.489, 11.688], [5.473, 5.526, 10.995], [1.89, 1.773, 9.056], [0.822, 4.029, 15.066], [9.102, 10.183, 6.464], [2.8, 1.732, 5.128], [9.939, 0.973, 8.693], [10.392, 7.094, 23.152], [5.247, 7.171, 18.999], [10.282, 4.265, 17.658], [6.892, 1.846, 23.155], [5.054, 4.497, 19.804], [1.645, 3.139, 23.527], [3.392, 0.37, 21.765], [3.489, 3.942, 17.515], [10.39, 8.345, 21.569], [3.392, 1.844, 23.153], [3.45, 2.104, 16.384], [10.336, 8.015, 19.493], [6.822, 9.793, 18.142], [6.968, 8.241, 19.444], [8.642, 0.7, 23.579], [3.392, 5.621, 21.767], [6.893, 5.62, 21.767], [8.641, 8.389, 23.527], [8.642, 4.508, 22.054], [10.557, 9.191, 17.833], [10.393, 5.623, 21.763], [1.641, 0.698, 23.577], [10.212, 3.246, 19.355], [8.359, 5.562, 14.414], [5.194, 1.394, 16.812], [8.653, 5.198, 16.473], [3.392, 7.094, 23.154], [5.142, 0.698, 23.578], [3.338, 9.463, 17.865], [9.863, 7.913, 13.759], [10.392, 0.372, 21.766], [8.655, 4.366, 20.022], [5.462, 1.999, 19.506], [5.143, 5.948, 23.579], [3.287, 8.009, 19.353], [6.891, 8.344, 21.57], [10.391, 3.095, 21.572], [3.191, 0.093, 15.46], [5.095, 0.359, 18.47], [8.134, 3.716, 13.642], [6.894, 7.093, 23.154], [10.228, 6.56, 16.451], [8.598, 7.112, 19.18], [5.138, 3.139, 23.527], [8.639, 3.14, 23.529], [5.225, 8.467, 15.705], [6.892, 0.371, 21.767], [3.78, 2.786, 14.606], [8.644, 5.948, 23.579], [5.142, -0.742, 22.054], [8.715, 9.537, 19.954], [1.462, 1.574, 16.685], [3.392, 3.094, 21.569], [3.524, 3.177, 19.488], [6.945, 3.476, 19.357], [1.641, -0.741, 22.052], [5.012, 9.475, 19.998], [5.142, 4.509, 22.054], [5.141, 8.388, 23.527], [8.641, -0.74, 22.054], [6.892, 3.093, 21.571], [3.193, 6.954, 17.287], [1.48, 0.191, 18.22], [1.64, 8.389, 23.525], [0.126, 1.295, 19.058], [7.606, 7.299, 16.589], [3.392, 8.343, 21.57], [10.392, 1.844, 23.155], [3.321, 8.646, 15.952], [1.641, 4.509, 22.054], [1.641, 5.948, 23.579], [8.622, 3.356, 15.643], [6.326, 3.297, 13.615], [6.988, 4.682, 17.721], [0.973, 5.979, 13.165], [1.496, 5.466, 16.861], [5.014, 5.612, 17.544], [8.743, 0.292, 18.129], [1.657, 3.931, 19.833], [8.308, 2.247, 18.665], [5.713, 5.982, 15.441], [3.058, 1.022, 13.58], [10.255, 1.97, 15.415], [1.715, 9.506, 19.925], [6.432, 4.509, 10.205], [3.141, 1.388, 18.662], [1.54, 6.953, 19.341], [4.873, 4.705, 13.909], [0.988, 1.217, 13.643], [9.359, 8.45, 15.759], [9.912, -0.279, 12.224], [8.131, 6.893, 12.537]]}, "run_times": ["melt and quench of 2 cells with the learned potential PET-MAD, 64 runs (164 atoms): 2,737 to 4,659 s each on 4 vCPUs (AMD EPYC, Intel Xeon).", "r²SCAN relaxation, 128 runs (164 atoms): 130 to 1,307 s each on 16 vCPUs (AMD EPYC, Intel Xeon).", "HSE06 single point, 4 runs (164 atoms): 473 to 563 s each on 16 vCPUs (AMD EPYC)."]}